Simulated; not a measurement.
{"formula": "AgGa2Te4", "space_group": "P-42m", "property": "relaxed structure and formation energy", "method": {"name": "r²SCAN+rVV10", "program": "dft"}, "notes": ["A learned potential took the relaxation's first steps, and DFT finished it. No distortion of lower symmetry was looked for, except any that an order of spins or orbitals brings, so the crystal may be unstable against one.", "The values with spin–orbit coupling rest on a further run, with no atom moved. All the others leave it out.", "The hull is built from a list of measured and predicted phases of these elements, in the same method. Most of those were relaxed by a learned potential and then loosely by DFT, which in a few left the potential's cell as it was.", "In our tests the cohesive energies of 22 transition metals missed by 0.4 eV per atom on average, and a compound carries its elements' errors in proportion.", "The states at the Fermi level are averaged over about 0.1 eV.", "The formation energy is relative to fcc Ag, α-Ga and trigonal Te.", "Our list of phases has no other structure of this formula, so none was compared."], "structure": {"cell": {"a": 5.732, "c": 6.582}, "sites": [["Ag", "1a", 0, 0, 0], ["Ga", "2f", 0.5, 0, 0.5], ["Te", "4n", 0.2715, 0.2715, 0.2487]], "relaxed_in": "r²SCAN+rVV10", "before_relaxation": {"source": "a calculated one from the Alexandria database", "space_group": "P-42m", "cell": {"a": 5.819, "c": 6.709}, "sites": [["Ag", "1a", 0, 0, 0], ["Ga", "2f", 0.5, 0, 0.5], ["Te", "4n", 0.2711, 0.2711, 0.2502]]}}, "values": {"formation_energy_eV_per_atom": -0.265, "energy_above_hull_meV_per_atom": 47, "cohesive_energy_eV_per_atom": 3.02, "band_gap_eV": 0.0, "states_at_fermi_level_per_eV_per_atom": 0.43, "unenhanced_sommerfeld_coefficient_mJ_per_K2_per_mol_of_atoms": 1.02, "density_g_per_cm3": 5.82, "volume_Å3_per_atom": 30.89, "magnetic_order": "none", "formation_energy_with_spin_orbit_eV_per_atom": -0.265, "band_gap_with_spin_orbit_eV": 0.0, "states_at_fermi_level_with_spin_orbit_per_eV_per_atom": 0.42, "dimensions_of_bonding": 3, "is_polar": false, "nearest_neighbours_Å": {"Ga–Te": 2.62, "Ag–Te": 2.74}, "neighbours": {"Ag": "4 Te at 2.74 Å [AgTe₄ tetrahedron]", "Ga": "4 Te at 2.62 Å [GaTe₄ tetrahedron, angles 102 to 120°]", "Te": "2 Ga at 2.62 Å and 1 Ag at 2.74 Å"}, "lowest_mixture_of_other_formulas": [{"formula": "AgGaTe2", "space_group": "I-42d", "share_of_atoms": 0.5, "formation_energy_eV_per_atom": -0.301, "structure_is_from": "the Materials Project"}, {"formula": "Ga2Te5", "space_group": "I4/m", "share_of_atoms": 0.25, "formation_energy_eV_per_atom": -0.288, "structure_is_from": "the Materials Project"}, {"formula": "AgGa5Te8", "space_group": "C2", "share_of_atoms": 0.25, "formation_energy_eV_per_atom": -0.359, "structure_is_by_analogy": true}], "energy_above_that_mixture_meV_per_atom": 47}, "notes_on_the_results": {"notes": ["Through its 4 Te, Ag shares corners with 8 Ga. Through its 4 Te, Ga shares corners with 4 Ag and 4 Ga (Ga–Te–Ga 101°).", "No lower state came from starting with parallel spins."], "on_the_method": {"known_error": "On compounds with a large volume per atom in our tests, it missed measured formation enthalpies by 0.06 eV per atom and volumes by 1.7% on average. Its competing phases and elements may have used any of our builds. Put on one zero, their energies agreed within 0.13 meV per atom in nine of ten, but about one magnetic run in fifty ended in another state."}}, "run_times": {"relaxation_and_ground_state": ["The learned potential PET-MAD, first guess at the structure, which DFT may not use (7 atoms): 14 s on 4 vCPUs (AMD EPYC).", "r²SCAN+rVV10 single point, 5 runs (7 atoms): from 10 s (150 k-points, light settings) to 22 s (400 k-points) on 4 vCPUs (AMD EPYC), summing to 75 s.", "r²SCAN+rVV10 relaxation (7 atoms, 192 k-points, 6 steps): 16 s on 16 vCPUs (Intel Xeon).", "r²SCAN+rVV10 single point with band energies (7 atoms, 200 k-points, bands at 113 k-points): 13 s on 16 vCPUs (AMD EPYC).", "r²SCAN+rVV10 single point with density of states (7 atoms, 5×5×5 k-mesh, 10×10×10 k-mesh for the density of states): 9 s on 16 vCPUs (AMD EPYC).", "r²SCAN+rVV10+SOC single point with density of states (7 atoms, 5×5×5 k-mesh, 10×10×10 k-mesh for the density of states): 28 s on 16 vCPUs (AMD EPYC).", "Together these used 24 vCPU-minutes."]}}